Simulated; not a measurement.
{"formula": "TlScSn2Cl8", "space_group": "P-1", "property": "Bader charges", "method": {"name": "r²SCAN+rVV10, with Bader's analysis of the density", "program": "our DFT code", "known_error": "In our tests on over 100 crystals, our DFT code's and VASP's mean charges of an element differed by 0.01 e in the median, and by about 0.3 e at most, in perchlorates, where our DFT code's match a calculation with all the electrons."}, "notes": ["Sites are numbered by element in the order of the structure's list, and are given only where an element's atoms differ by 0.05 e or more.", "A Bader charge is not an oxidation state: in a salt it's usually smaller, and in an alloy it also counts how the atoms share the space.", "Our own script averages the atoms' charges, and gives any maximum of the density on a bond between two like atoms of a non-metal or metalloid to those atoms.", "The values leave out spin–orbit coupling.", "The remaining notes are on the crystal's structure and ground state.", "The gap of a halide in r²SCAN+rVV10 is typically 25 to 35% too narrow, by our tests."], "caution": "The crystal's structure or ground state is in some doubt; see the notes after the results.", "values": {"mean_charges_e": {"Tl": 0.78, "Sc": 2.01, "Sn": 1.35, "Cl": -0.69}, "charges_of_unlike_sites_e": {"Cl1": -0.71, "Cl2": -0.71, "Cl3": -0.68, "Cl4": -0.65}, "mean_basin_volumes_Å3": {"Tl": 30.7, "Sc": 9.6, "Sn": 23.9, "Cl": 29.5}}, "structure": {"cell": {"a": 5.988, "b": 6.92, "c": 8.146, "alpha": 92.56, "beta": 105.58, "gamma": 93.44}, "sites": [["Tl", "1a", 0, 0, 0], ["Sc", "1b", 0, 0, 0.5], ["Sn", "2i", 0.5311, 0.5767, 0.2652], ["Cl", "2i", 0.2075, 0.2224, 0.3564], ["Cl", "2i", 0.1549, 0.7192, 0.3787], ["Cl", "2i", 0.3498, 0.0509, 0.7628], ["Cl", "2i", 0.2472, 0.596, -0.0299]], "relaxed_in": "r²SCAN+rVV10", "starting_structure": "a calculated one from the Alexandria database"}, "ground_state": {"method": "r²SCAN+rVV10", "program": "our DFT code", "energy_above_hull_meV_per_atom": 35, "magnetic_order": "none"}, "notes_on_the_results": {"notes": ["The remaining notes are on the crystal's structure and ground state.", "The crystal's relaxation moved far from the starting structure."]}, "run_times": {"this_property": ["Our DFT code, r²SCAN+rVV10 single point with Bader charges (12 atoms, 144 k-points): 13 s on 16 vCPUs (Intel Xeon)."]}}